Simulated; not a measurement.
{"formula": "Hf4PN3", "space_group": "P6_3/mmc", "property": "orbital make-up of the electronic states", "method": {"name": "r²SCAN, with Löwdin's projections of the states", "program": "our DFT code", "known_error": "In our tests on 61 crystals, our DFT code and VASP agreed within 0.05 eV on a centre and 1 point on a share nine times in ten, but another choice of orbitals often changes a share by 10 to 60% of itself, and typically moves a centre by 0.1 eV, or by 0.3 for an early metal's d and 0.7 for a metal's p."}, "notes": ["Our DFT code projects the states on free atoms' orbitals, made orthogonal by Löwdin's method, and our own script averages over energy, so counts and shares are approximate.", "A shell's centre is the mean energy of the middle 80% of its filled states, over all its element's atoms, and its marks are the means around their 10% and 90% points. Its count includes its share of the bonds, so a formally empty shell has one too.", "What a shell has below the lowest energy that is counted, as in the 2s bands of N, O and F, is left out, so its count can be short.", "Energies are from the Fermi level, and states are counted down to −12 eV. A shell may have gaps between its marks, so its centre is a mean and needn't be a level. Weight in a distant band can pull a mark far out, and the centre too.", "Densities of states are of both spins, and are converged to about 5%, except beside narrow peaks and in dips. Those at the Fermi level are averaged over about 0.1 eV, so beside a steep edge they take in its tail.", "The rest of the states lies in shells that aren't named, such as most elements' outer s, or in no orbital, as between the atoms. Most metals' empty p shells aren't projected on, so their neighbours' counts and shares take in part of that weight.", "These states are calculated without spin–orbit coupling, which would split Hf 5d."], "values": {"filled_shells": {"Hf 5d": {"electrons_per_atom": 2.6, "centre_eV": -4.23, "lower_mark_eV": -7.6, "upper_mark_eV": -0.7}, "P 3p": {"electrons_per_atom": 3.7, "centre_eV": -3.85, "lower_mark_eV": -6.1, "upper_mark_eV": -1.4}, "N 2p": {"electrons_per_atom": 4.1, "centre_eV": -5.85, "lower_mark_eV": -7.5, "upper_mark_eV": -4.1}}, "states_at_the_fermi_level_per_eV_per_atom": 0.17, "mean_states_per_eV_per_atom_in_ranges_from_the_fermi_level": {"−1.5 to 0 eV": 0.28, "−0.3 to 0 eV": 0.14, "0 to 0.3 eV": 0.2, "0 to 1.5 eV": 0.36}, "shares_at_the_fermi_level_percent": {"Hf 5d": 79, "N 2p": 11, "P 3p": 5, "the rest": 5}, "states_at_the_fermi_level_per_eV_per_atom_of_its_element": {"Hf 5d": 0.27, "P 3p": 0.067, "N 2p": 0.05}}, "structure": {"cell": {"a": 3.275, "c": 22.41}, "sites": [["Hf", "4e", 0, 0, 0.1711], ["Hf", "4f", "1/3", "2/3", 0.0599], ["P", "2c", "1/3", "2/3", 0.25], ["N", "2a", 0, 0, 0], ["N", "4f", "1/3", "2/3", 0.6127]], "relaxed_in": "r²SCAN", "starting_structure": "a calculated one from the Open Quantum Materials Database"}, "ground_state": {"method": "r²SCAN", "program": "our DFT code", "energy_above_hull_meV_per_atom": 98, "magnetic_order": "none"}, "notes_on_the_results": {"notes": ["Within 1.5 eV of the Fermi level the density of states, per eV and atom and averaged over about 0.1 eV, is highest (0.60) at +0.80 eV. Within 1.5 eV of the Fermi level it is lowest (0.14) at −0.15 eV."]}, "run_times": {"this_property": ["Our DFT code, r²SCAN single point with density of states (16 atoms, 432 k-points, 1,587-point k-mesh for the density of states): 50 s on 16 vCPUs (Intel Xeon)."]}}